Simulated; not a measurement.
{"formula": "Ca2ZnSb2", "space_group": "Cmc2_1", "property": "Pockels effect", "method": {"name": "r²SCAN perturbation theory for χ⁽²⁾, the Raman tensors and the Born charges, and r²SCAN+rVV10 finite displacements for the vibrations at Γ, in a clamped cell at 0 K and at low optical frequency", "program": "The DFT code, with our own scripts for combining those by Veithen, Gonze and Ghosez's formula", "known_error": "In our tests on three crystals whose gaps in r²SCAN are under 1.5 eV, CdSe's r was 0.9 times the measured one, GaAs's 1.4 times, and CuCl's had the wrong sign."}, "notes": ["r is in Voigt's notation, with x, y and z along a, b and c. Symmetry gives the entries that aren't listed, and all change sign in the inverted crystal.", "Each largest value is over all polarisations of the light and directions of the field. The field's sense, which isn't given, is the one that makes r positive, and its parts' signs follow that.", "A field E changes the refractive index n by −n³rE/2.", "If spin–orbit coupling, which this response leaves out, makes the real gap narrower than r²SCAN's is without it, the electrons' response is probably larger, and if it closes or inverts the gap these values don't hold.", "The remaining notes are on the crystal's structure and ground state.", "With spin–orbit coupling a gap in r²SCAN+rVV10 is usually too narrow, so it needn't be nearer the real one than the gap without."], "caution": "The crystal's structure or ground state is in some doubt; see the notes after the results.", "structure": {"cell": {"a": 4.513, "b": 16.926, "c": 7.263}, "sites": [["Ca", "4a", 0, 0.02, 0], ["Ca", "4a", 0, 0.2028, 0.3053], ["Zn", "4a", 0, 0.4088, 0.159], ["Sb", "4a", 0, 0.1689, 0.7519], ["Sb", "4a", 0, 0.4319, 0.7804]], "relaxed_in": "r²SCAN+rVV10", "starting_structure": "a calculated one from the Open Quantum Materials Database"}, "values": {"largest_r_pm_per_V": 4.83, "largest_n3r_pm_per_V": 173, "largest_n3r_over_the_permittivity_along_the_field_pm_per_V": 8.38, "of_the_largest_r": {"light_polarised": "along c", "field": "along c", "electrons_part_pm_per_V": 4.18, "ions_part_pm_per_V": 0.65, "clamped_permittivity_along_the_field": 20.6, "vibrations_that_give_most": [{"frequency_cm-1": 82, "part_pm_per_V": 3.56, "kinetic_energy": "81% on Ca and 17% on Sb"}, {"frequency_cm-1": 140, "part_pm_per_V": -0.88, "kinetic_energy": "43% on Zn, 35% on Ca and 22% on Sb"}, {"frequency_cm-1": 187, "part_pm_per_V": -0.68, "kinetic_energy": "73% on Ca, 15% on Zn and 12% on Sb"}]}, "r_pm_per_V": {"r33": 4.83, "r13": 2.03, "r51": 1.0, "r23": 0.55, "r42": -0.36}, "electrons_parts_pm_per_V": {"r33": 4.18, "r13": 1.07, "r51": 1.12, "r23": 0.11, "r42": 0.12}, "ions_parts_pm_per_V": {"r33": 0.65, "r13": 0.96, "r51": -0.12, "r23": 0.44, "r42": -0.48}, "refractive_indices_for_light_polarised": {"along a": 3.373, "along b": 3.324, "along c": 3.295}}, "ground_state": {"method": "r²SCAN+rVV10", "program": "dft", "energy_above_hull_meV_per_atom": 0, "magnetic_order": "none"}, "notes_on_the_results": {"notes": ["The electrons' response keeps r²SCAN's own gap, which is about 0.5 eV on its k-mesh, though a mesh can miss the band edges. The cell is clamped, as above its acoustic resonances, so the part that a piezoelectric strain adds is left out.", "The product n³r is largest for about the same light and field as r.", "The ratio of n³r to the clamped permittivity along the field is largest for about the same light and field as r.", "The remaining notes are on the crystal's structure and ground state.", "In r²SCAN+rVV10, a gap as narrow as this crystal's is often half the real one, or less."]}, "run_times": {"this_property": ["r²SCAN DFPT Raman tensors and χ⁽²⁾ with their ground state (10 atoms, 100 k-points, 1,152-point k-mesh for the density and further k-points of its own for the field's response): 14 min on 16 vCPUs (AMD EPYC).", "r²SCAN+rVV10 finite-difference Γ-point phonons with their ground state (10 atoms, 160 k-points): 86 s on 16 vCPUs (AMD EPYC).", "r²SCAN DFPT permittivity and Born charges with their ground state (10 atoms, 160 k-points, 630-point k-mesh for the density and further k-points of its own for the field's response): 2.9 min on 16 vCPUs (AMD EPYC).", "Together these used 4.8 vCPU-hours."]}}